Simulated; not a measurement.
{"property": "XPS core-level shifts at a defect", "host": "monoclinic ZrO₂", "formula": "ZrO2", "space_group": "P2_1/c", "defect": "C on a site of O next to Ta on a site of Zr", "symbol": "C_O–Ta_Zr(-1)", "charge": -1, "series": ["Core-level shifts of C in monoclinic ZrO₂", "Core-level shifts of Ta in monoclinic ZrO₂", "Core-level shifts of the host's atoms around a guest on a site of O next to Ta on a site of Zr in monoclinic ZrO₂"], "method": "Every value is calculated by DFT, and not measured, in the plane-wave PAW program VASP 6.6.1. The cell has 144 sites, on a lattice from r²SCAN in our DFT code, with one mean-value k-point, a cutoff of 410 eV and the PAW files C, O, Ta_pv and Zr_sv. The start is the lowest state of this charge in an earlier search of many sites, shapes and spins, in r²SCAN and HSE06. Its relaxation is in the meta-GGA r²SCAN, as a closed shell. That state's bonds, charges and core levels are used to choose at most three atoms, within 5.5 Å of the defect. On that structure, r²SCAN, the screened hybrid HSE06 and the GGA PBEsol give each one's binding energy as the difference of two total energies (ΔSCF), without and with a whole core hole. Its electron leaves the cell, the valence electrons relax, and the atoms and the other core electrons are held. The hole has no spin, and there is no spin–orbit coupling. Such an energy holds a constant of the PAW file, so only its shift is given, from a reference in the same supercell. Our own code aligns each cell with the perfect one by its far atoms' core levels, and takes out the potential of a charged defect's images, as Kumagai and Oba's point charges (Phys. Rev. B 89, 195205) in the crystal's calculated static permittivity. Bader charges are from critic2, with the smooth valence density summed in the whole density's basins, so they can differ from all-electron ones. The warm-ups start from neutral atoms' density, which in a charged cell draws a harmless warning from VASP's mixer (BRMIX).", "definitions": "A positive shift is to a higher binding energy. It's that between two peaks of one sample, with one Fermi level, in the limit of few defects. A defect that moves the Fermi level also moves all the peaks together, which isn't counted. A charged defect's own potential is counted, with no screening by free carriers or by a nearby defect of the other sign. The initial-state part is from the Kohn–Sham core level in the ground state, and the screening part is the rest, which is negative where the electrons screen the hole better than at the reference. The final state is the one that an SCF with a closed shell reached, and there are no satellites, widths or intensities. Few atoms lie beside a dilute defect, so a shift doesn't show that its peak could be seen. A small v is a vacancy.", "lab_check": "This method missed its lab check, whose mark was a mean miss of 25%. On 36 shifts of a host's atom with one or two known bonds changed, r²SCAN's mean miss was 0.63 eV, or 56% of the measured shifts' mean size (59% in HSE06 and 52% in PBEsol). Of the 34 that were measured at 0.3 eV or more, it gave 33 the right sign and 1 almost no shift, but it gave the smaller shift of Si–H in silicon the wrong sign. All are lines of O, C, Si, Ge or As, so no metal's line was checked, and none was measured at a lone defect in a bulk crystal. They are of the same bond at a surface, at an interface or in a film, where its strain, screening and charge differ. Our shift was too large in 13 of the 14 where our defect was charged (mostly O–H), and too small in 15 of the 22 where it was neutral. On 6 shifts between two forms of a guest, mostly in heavily doped or implanted samples, r²SCAN's mean miss was 2.55 eV (89%), with every sign right. Most of that miss is from two shifts in SiO₂ between forms of opposite charge, which it made about 2.5 times too large.", "known_error": "In our tests in r²SCAN, a cell about twice as large moved 35 shifts at 16 charged defects by a mean 0.02 eV (1.5% of their mean size) and at most 0.08, and 12 shifts at 6 neutral ones by a mean 0.04 eV (6%) and at most 0.15, at a deep defect in silicon. A cutoff of 600 eV with harder PAW files for the light elements moved 20 shifts by a mean 0.01 eV (0.7%). Like atoms' core levels in the perfect cells differ by up to 0.04 eV, and mostly by under 0.01, so a shift of under 0.1 eV means little. Searching 61 defects again, with three times the random moves, found a lower state at 7 of their 183 stable charges (4%).", "notes": ["In our test on one pair of gas molecules, the frozen core of this PAW file for Ta made the Ta 4f shift 16% larger than all-electron ΔSCF's in PySCF."], "lines": [{"line": "C 1s", "atom": "C1", "which": "the defect's own C", "neighbours_in_r²SCAN": "1 Ta at 1.98 Å and 3 Zr at 2.18 to 2.24 Å", "Bader_charge_in_r²SCAN_e": -1.69, "against": "the line of C_i(+4) in the same crystal", "note": "With the hole in the reference the lowest empty level lies only 0.03 eV in r²SCAN and 0.03 eV in PBEsol above the highest filled one, at this k-point. So some charge may have fallen towards that hole, or another final state may lie close by, and this shift is less sure.", "shift_eV": {"r²SCAN": -11.45, "HSE06": -11.88, "PBEsol": -10.57}, "agreement_between_methods": "The three methods agree on the sign. They span 1.31 eV, or 12% of their mean size.", "parts_in_r²SCAN_eV": {"initial_state": -9.86, "screening": -1.59}, "alignment_and_images_included_in_r²SCAN_eV": -0.92, "reference_sites_in_r²SCAN": [{"neighbours": "3 O at 1.28 to 1.29 Å and 3 Zr at 2.48 to 2.87 Å", "Bader_charge_e": 2.27}]}, {"line": "Ta 4f", "atom": "Ta2", "which": "the defect's own Ta", "neighbours_in_r²SCAN": "1 C at 1.98 Å and 6 O at 2.01 to 2.27 Å", "Bader_charge_in_r²SCAN_e": 2.67, "against": "the line of Ta_Zr(+1) in the same crystal", "shift_eV": {"r²SCAN": -1.9, "HSE06": -2.03, "PBEsol": -1.74}, "agreement_between_methods": "The three methods agree on the sign. They span 0.29 eV, or 15% of their mean size.", "parts_in_r²SCAN_eV": {"initial_state": -1.55, "screening": -0.35}, "alignment_and_images_included_in_r²SCAN_eV": -0.31, "reference_sites_in_r²SCAN": [{"neighbours": "7 O at 1.94 to 2.22 Å", "Bader_charge_e": 2.94}]}, {"line": "O 1s", "atom": "O9", "which": "the O whose bonds the defect changes most, or one of several such, which is on or near a site of its own, 2.2 Å from the nearest part of the defect", "neighbours_in_r²SCAN": "2 Zr at 2.03 to 2.05 Å and 1 Ta at 2.24 Å", "Bader_charge_in_r²SCAN_e": -1.29, "against": "the line of O on the same kind of site in the perfect crystal", "shift_eV": {"r²SCAN": -0.27, "HSE06": -0.27, "PBEsol": -0.25}, "shift_from_the_mean_line_of_all_its_sites_eV": {"r²SCAN": -0.49, "HSE06": -0.52, "PBEsol": -0.47}, "agreement_between_methods": "The three methods agree on the sign. They span 0.02 eV, or 8% of their mean size.", "parts_in_r²SCAN_eV": {"initial_state": -0.19, "screening": -0.08}, "alignment_and_images_included_in_r²SCAN_eV": -0.2, "reference_sites_in_r²SCAN": [{"share": 0.5, "neighbours": "4 Zr at 2.15 to 2.27 Å", "Bader_charge_e": -1.36, "shift_from_the_mean_eV": 0.22}, {"is_this_atom's": true, "share": 0.5, "neighbours": "3 Zr at 2.05 to 2.16 Å", "Bader_charge_e": -1.3, "shift_from_the_mean_eV": -0.22}]}], "structure_in_r²SCAN": {"shape": "One C lies on a 4-fold site of O, with 1 Ta at 1.98 Å, 3 Zr at 2.18 to 2.24 Å and 4 O at 2.64 to 2.75 Å. One Ta lies on a 7-fold site of Zr, with 1 C at 1.98 Å and 6 O at 2.01 to 2.27 Å. Those two atoms are 1.98 Å apart. The site of O that holds C is of kind 1 of 2, which has 4 Zr at 2.15 to 2.27 Å in the perfect crystal.", "largest_force_eV_per_Å": 0.03, "triplet_above_the_closed_shell_at_this_structure_and_k_point_eV": 2.81, "nearest_and_most_shifted_atoms": {"columns": "atom, x, y and z (Å from the defect's middle), Bader charge (e), and initial-state shift (eV; C 1s, O 1s, Ta 4f and Zr 3d) from its own site in the perfect crystal, or for one of the defect's own atoms from its reference", "rows": ["C1 -0.277 -0.682 -0.659 -1.69 -9.86", "Ta2 0.277 0.682 0.659 +2.67 -1.55", "O3 1.494 2.137 -0.012 -1.28 +0.05", "O4 1.990 -0.348 1.011 -1.28 +0.00", "O5 -1.225 1.797 1.652 -1.34 -0.05", "Zr6 -1.869 -1.832 0.286 +2.52 -0.73", "O7 -0.746 -0.776 1.990 -1.34 -0.09", "Zr8 -1.447 0.279 -2.291 +2.54 -0.69", "O9 1.072 1.386 2.630 -1.29 -0.19", "Zr10 0.707 -2.272 -1.891 +2.57 -0.55", "O11 -0.843 1.880 -0.916 -1.34 -0.19", "O12 -2.744 -1.177 -1.594 -1.30 -0.29", "O13 0.095 -0.841 -3.383 -1.36 -0.20", "O14 -0.828 -3.485 -0.913 -1.36 -0.21", "O15 2.509 -1.247 -1.633 -1.30 -0.18", "O16 1.548 -3.032 -0.007 -1.30 -0.20", "O17 -3.215 1.416 -2.617 -1.31 -0.26", "O18 -3.635 -3.027 -0.026 -1.30 -0.30", "O19 1.938 -3.851 -2.638 -1.31 -0.31", "Zr20 -4.392 -2.331 -1.888 +2.65 -0.24"]}, "references": {"C_i(+4)": "One C lies between the sites, with 3 O at 1.28 to 1.29 Å and 3 Zr at 2.48 to 2.87 Å.", "Ta_Zr(+1)": "One Ta lies on a 7-fold site of Zr, with 7 O at 1.94 to 2.22 Å."}, "primitive_cell_Å": ["5.1534 0.0000 -0.0098", "0.0000 5.2249 0.0000", "-0.8617 0.0000 5.2606"], "supercell_matrix": [[-1, -2, -1], [1, -2, 1], [-2, 1, 1]], "nearest_image_Å": 12.5}, "run_times": ["r²SCAN relaxation in VASP, with core levels and a triplet's single point, 3 runs (144 to 145 atoms): 816 to 1,235 s each on 16 vCPUs (AMD EPYC, Intel Xeon).", "r²SCAN relaxation of the perfect cell in VASP, with core levels and Bader charges (144 atoms): 405 s on 16 vCPUs (AMD EPYC).", "r²SCAN single point in VASP, and its Bader charges in critic2, 4 runs (144 to 145 atoms): 312 to 404 s each on 16 vCPUs (AMD EPYC, Intel Xeon).", "r²SCAN single points without a core hole and with each, in VASP, from a semilocal warm-up, 4 runs (144 to 145 atoms): 319 to 807 s each on 16 vCPUs (AMD EPYC, Intel Xeon).", "HSE06 single point without a core hole, in VASP, from a semilocal warm-up, 4 runs (144 to 145 atoms): 986 to 1,571 s each on 16 vCPUs (AMD EPYC).", "HSE06 single point with a core hole, in VASP, from a semilocal warm-up, 7 runs (144 to 145 atoms): 948 to 1,860 s each on 16 vCPUs (AMD EPYC, Intel Xeon).", "PBEsol single points without a core hole and with each, in VASP, from a semilocal warm-up, 4 runs (144 to 145 atoms): 239 to 523 s each on 16 vCPUs (AMD EPYC).", "PBEsol single point without a core hole, in VASP, from a semilocal warm-up (144 atoms): 140 s on 16 vCPUs (AMD EPYC)."]}